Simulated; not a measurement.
{"series": "A free film of wurtzite (P6₃mc) ZnO with (10-10) faces, 6 layers of cations thick, in a 2×1 cell, at its crystal's own lattice, bare, doped with 1 × (a dopant's neutral group) in the cell", "what_changes": "the dopant", "about": "These values are gathered from the members' own records, and the series may have further members that aren't given here. A pair of members is compared in the methods that have both. The methods disagree on it if two put it in opposite orders, each by more than any stated margin, and it's otherwise too close to tell if one is within that margin. Signs are counted likewise. A percentage is null where the mean size is within the margin. Agreement between methods doesn't show that they're right.", "quantities": [{"quantity": "the segregation energy from the middle to the top layer, in eV for each atom of the first-named dopant", "methods_and_checks": ["Single points, in VASP unless another code is named, on r²SCAN+rVV10 structures that the learned potential PET-MAD searched, at 0 K with static nuclei. One-shot HSE06 is HSE06's energy and levels on r²SCAN+rVV10's orbitals, without self-consistency. Each member is in the lowest form that was found to keep its phase and its dopants' depth, and their sites in those needn't be alike. r²SCAN+rVV10's segregation energies, against 4 estimated from annealed surfaces (Y in ZrO2 and Al2O3, Ca in MgO and Mg in Al2O3): 143% off on average (our mark is 50%), and 3 are too large in size; 4 of 4 have the right sign. This missed our marks. Their trends across dopants, and the solution energies, are unchecked. A search with twice the effort, from another seed, found a lower form, by over 0.05 eV a cell, in 3 of 35 of the dopants' depths that keep their phase. The largest gain was 1.05 eV a cell, or 70% of their mean solution energy."], "members": [{"member": "2 N for O and 1 O vacancy", "note": "Its record lists doubts.", "r²SCAN+rVV10": -0.833, "r²SCAN": -0.789, "PBEsol": -0.719, "LDA": -0.807, "one-shot HSE06": -0.789}, {"member": "1 Be for Zn", "r²SCAN+rVV10": -0.337, "r²SCAN": -0.357, "PBEsol": -0.235, "LDA": -0.244, "one-shot HSE06": -0.404}, {"member": "1 Ca for Zn", "r²SCAN+rVV10": -0.499, "r²SCAN": -0.461, "PBEsol": -0.37, "LDA": -0.362, "one-shot HSE06": -0.386}, {"member": "1 Mg for Zn", "r²SCAN+rVV10": -0.015, "r²SCAN": 0.009, "PBEsol": 0.03, "LDA": 0.0, "one-shot HSE06": 0.023}, {"member": "1 Ga for Zn and 1 N for O", "r²SCAN+rVV10": -0.735, "r²SCAN": -0.744, "PBEsol": -0.69, "LDA": -0.747, "one-shot HSE06": -0.786}, {"member": "1 In for Zn and 1 N for O", "r²SCAN+rVV10": -0.521, "r²SCAN": -0.529, "PBEsol": -0.484, "LDA": -0.531, "one-shot HSE06": -0.567}], "agreement": {"margin": 0.03, "all methods": {"on_each_member's_sign": {"agree": 5, "disagree": 0, "too_close_to_tell": 1}, "on_each_pair's_order": {"agree": 12, "disagree": 0, "too_close_to_tell": 3}}, "r²SCAN against r²SCAN+rVV10": {"on_each_member's_sign": {"agree": 5, "disagree": 0, "too_close_to_tell": 1}, "on_each_pair's_order": {"agree": 14, "disagree": 0, "too_close_to_tell": 1}, "mean_difference": 0.0115, "mean_absolute_difference_as_percent_of_the_mean_size": 4.9, "mean_absolute_difference_in_changes_between_members_as_percent_of_their_mean_size": 9.3}, "PBEsol against r²SCAN+rVV10": {"on_each_member's_sign": {"agree": 5, "disagree": 0, "too_close_to_tell": 1}, "on_each_pair's_order": {"agree": 13, "disagree": 0, "too_close_to_tell": 2}, "mean_difference": 0.0787, "mean_absolute_difference_as_percent_of_the_mean_size": 16.1, "mean_absolute_difference_in_changes_between_members_as_percent_of_their_mean_size": 13.6}, "LDA against r²SCAN+rVV10": {"on_each_member's_sign": {"agree": 5, "disagree": 0, "too_close_to_tell": 1}, "on_each_pair's_order": {"agree": 14, "disagree": 0, "too_close_to_tell": 1}, "mean_difference": 0.0415, "mean_absolute_difference_as_percent_of_the_mean_size": 10.0, "mean_absolute_difference_in_changes_between_members_as_percent_of_their_mean_size": 20.1}, "one-shot HSE06 against r²SCAN+rVV10": {"on_each_member's_sign": {"agree": 5, "disagree": 0, "too_close_to_tell": 1}, "on_each_pair's_order": {"agree": 12, "disagree": 0, "too_close_to_tell": 3}, "mean_difference": 0.00517, "mean_absolute_difference_as_percent_of_the_mean_size": 12.2, "mean_absolute_difference_in_changes_between_members_as_percent_of_their_mean_size": 23.9}}}, {"quantity": "the segregation energy from the middle to the second layer, in eV for each atom of the first-named dopant", "methods_and_checks": ["Single points, in VASP unless another code is named, on r²SCAN+rVV10 structures that the learned potential PET-MAD searched, at 0 K with static nuclei. One-shot HSE06 is HSE06's energy and levels on r²SCAN+rVV10's orbitals, without self-consistency. Each member is in the lowest form that was found to keep its phase and its dopants' depth, and their sites in those needn't be alike. r²SCAN+rVV10's segregation energies, against 4 estimated from annealed surfaces (Y in ZrO2 and Al2O3, Ca in MgO and Mg in Al2O3): 143% off on average (our mark is 50%), and 3 are too large in size; 4 of 4 have the right sign. This missed our marks. Their trends across dopants, and the solution energies, are unchecked. A search with twice the effort, from another seed, found a lower form, by over 0.05 eV a cell, in 3 of 35 of the dopants' depths that keep their phase. The largest gain was 1.05 eV a cell, or 70% of their mean solution energy."], "members": [{"member": "2 N for O and 1 O vacancy", "note": "Its record lists doubts.", "r²SCAN+rVV10": -0.235, "r²SCAN": -0.229, "PBEsol": -0.217, "LDA": -0.243, "one-shot HSE06": -0.251}, {"member": "1 Be for Zn", "r²SCAN+rVV10": -0.039, "r²SCAN": -0.046, "PBEsol": -0.039, "LDA": -0.026, "one-shot HSE06": -0.072}, {"member": "1 Ca for Zn", "r²SCAN+rVV10": 0.01, "r²SCAN": 0.011, "PBEsol": 0.009, "LDA": 0.015, "one-shot HSE06": 0.006}, {"member": "1 Mg for Zn", "r²SCAN+rVV10": 0.005, "r²SCAN": 0.007, "PBEsol": 0.009, "LDA": 0.008, "one-shot HSE06": 0.006}, {"member": "1 Ga for Zn and 1 N for O", "r²SCAN+rVV10": -0.099, "r²SCAN": -0.1, "PBEsol": -0.099, "LDA": -0.134, "one-shot HSE06": -0.111}, {"member": "1 In for Zn and 1 N for O", "r²SCAN+rVV10": -0.115, "r²SCAN": -0.115, "PBEsol": -0.114, "LDA": -0.138, "one-shot HSE06": -0.123}], "agreement": {"margin": 0.03, "all methods": {"on_each_member's_sign": {"agree": 3, "disagree": 0, "too_close_to_tell": 3}, "on_each_pair's_order": {"agree": 13, "disagree": 0, "too_close_to_tell": 2}}, "r²SCAN against r²SCAN+rVV10": {"on_each_member's_sign": {"agree": 4, "disagree": 0, "too_close_to_tell": 2}, "on_each_pair's_order": {"agree": 13, "disagree": 0, "too_close_to_tell": 2}, "mean_difference": 0.000167, "mean_absolute_difference_as_percent_of_the_mean_size": 3.4, "mean_absolute_difference_in_changes_between_members_as_percent_of_their_mean_size": 4.6}, "PBEsol against r²SCAN+rVV10": {"on_each_member's_sign": {"agree": 4, "disagree": 0, "too_close_to_tell": 2}, "on_each_pair's_order": {"agree": 13, "disagree": 0, "too_close_to_tell": 2}, "mean_difference": 0.00367, "mean_absolute_difference_as_percent_of_the_mean_size": 4.8, "mean_absolute_difference_in_changes_between_members_as_percent_of_their_mean_size": 6.6}, "LDA against r²SCAN+rVV10": {"on_each_member's_sign": {"agree": 3, "disagree": 0, "too_close_to_tell": 3}, "on_each_pair's_order": {"agree": 13, "disagree": 0, "too_close_to_tell": 2}, "mean_difference": -0.0075, "mean_absolute_difference_as_percent_of_the_mean_size": 17.3, "mean_absolute_difference_in_changes_between_members_as_percent_of_their_mean_size": 20.4}, "one-shot HSE06 against r²SCAN+rVV10": {"on_each_member's_sign": {"agree": 4, "disagree": 0, "too_close_to_tell": 2}, "on_each_pair's_order": {"agree": 13, "disagree": 0, "too_close_to_tell": 2}, "mean_difference": -0.012, "mean_absolute_difference_as_percent_of_the_mean_size": 14.7, "mean_absolute_difference_in_changes_between_members_as_percent_of_their_mean_size": 12.8}}}, {"quantity": "the segregation energy from the second to the top layer, in eV for each atom of the first-named dopant", "methods_and_checks": ["Single points, in VASP unless another code is named, on r²SCAN+rVV10 structures that the learned potential PET-MAD searched, at 0 K with static nuclei. One-shot HSE06 is HSE06's energy and levels on r²SCAN+rVV10's orbitals, without self-consistency. Each member is in the lowest form that was found to keep its phase and its dopants' depth, and their sites in those needn't be alike. r²SCAN+rVV10's segregation energies, against 4 estimated from annealed surfaces (Y in ZrO2 and Al2O3, Ca in MgO and Mg in Al2O3): 143% off on average (our mark is 50%), and 3 are too large in size; 4 of 4 have the right sign. This missed our marks. Their trends across dopants, and the solution energies, are unchecked. A search with twice the effort, from another seed, found a lower form, by over 0.05 eV a cell, in 3 of 35 of the dopants' depths that keep their phase. The largest gain was 1.05 eV a cell, or 70% of their mean solution energy."], "members": [{"member": "2 N for O and 1 O vacancy", "note": "Its record lists doubts.", "r²SCAN+rVV10": -0.598, "r²SCAN": -0.56, "PBEsol": -0.502, "LDA": -0.564, "one-shot HSE06": -0.539}, {"member": "1 Be for Zn", "r²SCAN+rVV10": -0.298, "r²SCAN": -0.311, "PBEsol": -0.196, "LDA": -0.218, "one-shot HSE06": -0.332}, {"member": "1 Ca for Zn", "r²SCAN+rVV10": -0.509, "r²SCAN": -0.473, "PBEsol": -0.379, "LDA": -0.377, "one-shot HSE06": -0.393}, {"member": "1 Mg for Zn", "r²SCAN+rVV10": -0.02, "r²SCAN": 0.001, "PBEsol": 0.022, "LDA": -0.008, "one-shot HSE06": 0.016}, {"member": "1 Ga for Zn and 1 N for O", "r²SCAN+rVV10": -0.636, "r²SCAN": -0.644, "PBEsol": -0.59, "LDA": -0.613, "one-shot HSE06": -0.674}, {"member": "1 In for Zn and 1 N for O", "r²SCAN+rVV10": -0.406, "r²SCAN": -0.415, "PBEsol": -0.37, "LDA": -0.393, "one-shot HSE06": -0.444}], "agreement": {"margin": 0.03, "all methods": {"on_each_member's_sign": {"agree": 5, "disagree": 0, "too_close_to_tell": 1}, "on_each_pair's_order": {"agree": 14, "disagree": 1}}, "r²SCAN against r²SCAN+rVV10": {"on_each_member's_sign": {"agree": 5, "disagree": 0, "too_close_to_tell": 1}, "on_each_pair's_order": {"agree": 15, "disagree": 0}, "mean_difference": 0.0108, "mean_absolute_difference_as_percent_of_the_mean_size": 5.1, "mean_absolute_difference_in_changes_between_members_as_percent_of_their_mean_size": 10.3}, "PBEsol against r²SCAN+rVV10": {"on_each_member's_sign": {"agree": 5, "disagree": 0, "too_close_to_tell": 1}, "on_each_pair's_order": {"agree": 14, "disagree": 0, "too_close_to_tell": 1}, "mean_difference": 0.0753, "mean_absolute_difference_as_percent_of_the_mean_size": 18.3, "mean_absolute_difference_in_changes_between_members_as_percent_of_their_mean_size": 17.1}, "LDA against r²SCAN+rVV10": {"on_each_member's_sign": {"agree": 5, "disagree": 0, "too_close_to_tell": 1}, "on_each_pair's_order": {"agree": 14, "disagree": 0, "too_close_to_tell": 1}, "mean_difference": 0.049, "mean_absolute_difference_as_percent_of_the_mean_size": 11.9, "mean_absolute_difference_in_changes_between_members_as_percent_of_their_mean_size": 19.9}, "one-shot HSE06 against r²SCAN+rVV10": {"on_each_member's_sign": {"agree": 5, "disagree": 0, "too_close_to_tell": 1}, "on_each_pair's_order": {"agree": 14, "disagree": 1}, "mean_difference": 0.0168, "mean_absolute_difference_as_percent_of_the_mean_size": 13.0, "mean_absolute_difference_in_changes_between_members_as_percent_of_their_mean_size": 27.7}}}, {"quantity": "the change in the top's vacuum level over the bottom's, with the dopants in the top layer, in eV", "methods_and_checks": ["Single points, in VASP unless another code is named, on r²SCAN+rVV10 structures that the learned potential PET-MAD searched, at 0 K with static nuclei. One-shot HSE06 is HSE06's energy and levels on r²SCAN+rVV10's orbitals, without self-consistency. Each member is in the lowest form that was found to keep its phase and its dopants' depth, and their sites in those needn't be alike. It hasn't been checked against measurements. A search with twice the effort, from another seed, found a lower form, by over 0.05 eV a cell, in 3 of 35 of the dopants' depths that keep their phase. The largest gain was 1.05 eV a cell, or 70% of their mean solution energy. A doped film often has several nearly tied forms, and which is lowest can change the vacuum's step by 1 eV, or as much as its whole size."], "members": [{"member": "2 N for O and 1 O vacancy", "note": "Its record lists doubts.", "r²SCAN+rVV10": -0.57, "r²SCAN": -0.58, "PBEsol": -0.54, "LDA": -0.57}, {"member": "1 Be for Zn", "r²SCAN+rVV10": -0.11, "r²SCAN": -0.11, "PBEsol": -0.1, "LDA": -0.1}, {"member": "1 Ca for Zn", "r²SCAN+rVV10": -2.03, "r²SCAN": -2.04, "PBEsol": -1.96, "LDA": -1.96}, {"member": "1 Mg for Zn", "r²SCAN+rVV10": 0.0, "r²SCAN": 0.0, "PBEsol": 0.01, "LDA": 0.0}, {"member": "1 Ga for Zn and 1 N for O", "r²SCAN+rVV10": -0.33, "r²SCAN": -0.34, "PBEsol": -0.3, "LDA": -0.31}, {"member": "1 In for Zn and 1 N for O", "r²SCAN+rVV10": -0.07, "r²SCAN": -0.07, "PBEsol": -0.06, "LDA": -0.07}], "agreement": {"margin": 0.05, "all methods": {"on_each_member's_sign": {"agree": 5, "disagree": 0, "too_close_to_tell": 1}, "on_each_pair's_order": {"agree": 14, "disagree": 0, "too_close_to_tell": 1}}, "r²SCAN against r²SCAN+rVV10": {"on_each_member's_sign": {"agree": 5, "disagree": 0, "too_close_to_tell": 1}, "on_each_pair's_order": {"agree": 14, "disagree": 0, "too_close_to_tell": 1}, "mean_difference": -0.005, "mean_absolute_difference_as_percent_of_the_mean_size": 1.0, "mean_absolute_difference_in_changes_between_members_as_percent_of_their_mean_size": 0.8}, "PBEsol against r²SCAN+rVV10": {"on_each_member's_sign": {"agree": 5, "disagree": 0, "too_close_to_tell": 1}, "on_each_pair's_order": {"agree": 14, "disagree": 0, "too_close_to_tell": 1}, "mean_difference": 0.0267, "mean_absolute_difference_as_percent_of_the_mean_size": 5.1, "mean_absolute_difference_in_changes_between_members_as_percent_of_their_mean_size": 3.2}, "LDA against r²SCAN+rVV10": {"on_each_member's_sign": {"agree": 5, "disagree": 0, "too_close_to_tell": 1}, "on_each_pair's_order": {"agree": 14, "disagree": 0, "too_close_to_tell": 1}, "mean_difference": 0.0167, "mean_absolute_difference_as_percent_of_the_mean_size": 3.2, "mean_absolute_difference_in_changes_between_members_as_percent_of_their_mean_size": 3.5}}}, {"quantity": "the solution energy in the middle, against the dopants' and the host's own compounds, in eV for each atom of the first-named dopant", "methods_and_checks": ["Single points, in VASP unless another code is named, on r²SCAN+rVV10 structures that the learned potential PET-MAD searched, at 0 K with static nuclei. One-shot HSE06 is HSE06's energy and levels on r²SCAN+rVV10's orbitals, without self-consistency. Each member is in the lowest form that was found to keep its phase and its dopants' depth, and their sites in those needn't be alike. r²SCAN+rVV10's segregation energies, against 4 estimated from annealed surfaces (Y in ZrO2 and Al2O3, Ca in MgO and Mg in Al2O3): 143% off on average (our mark is 50%), and 3 are too large in size; 4 of 4 have the right sign. This missed our marks. Their trends across dopants, and the solution energies, are unchecked. A search with twice the effort, from another seed, found a lower form, by over 0.05 eV a cell, in 3 of 35 of the dopants' depths that keep their phase. The largest gain was 1.05 eV a cell, or 70% of their mean solution energy."], "members": [{"member": "1 Be for Zn", "r²SCAN+rVV10": 0.469, "r²SCAN": 0.473, "PBEsol": 0.456, "LDA": 0.567, "one-shot HSE06": 0.535}, {"member": "1 Ca for Zn", "r²SCAN+rVV10": 0.583, "r²SCAN": 0.545, "PBEsol": 0.457, "LDA": 0.472, "one-shot HSE06": 0.512}, {"member": "1 Mg for Zn", "r²SCAN+rVV10": 0.247, "r²SCAN": 0.197, "PBEsol": 0.192, "LDA": 0.258, "one-shot HSE06": 0.147}], "agreement": {"margin": 0.03, "all methods": {"on_each_member's_sign": {"agree": 3, "disagree": 0}, "on_each_pair's_order": {"agree": 2, "disagree": 1}}, "r²SCAN against r²SCAN+rVV10": {"on_each_member's_sign": {"agree": 3, "disagree": 0}, "on_each_pair's_order": {"agree": 3, "disagree": 0}, "mean_difference": -0.028, "mean_absolute_difference_as_percent_of_the_mean_size": 7.1, "mean_absolute_difference_in_changes_between_members_as_percent_of_their_mean_size": 16.1}, "PBEsol against r²SCAN+rVV10": {"on_each_member's_sign": {"agree": 3, "disagree": 0}, "on_each_pair's_order": {"agree": 2, "disagree": 0, "too_close_to_tell": 1}, "mean_difference": -0.0647, "mean_absolute_difference_as_percent_of_the_mean_size": 14.9, "mean_absolute_difference_in_changes_between_members_as_percent_of_their_mean_size": 33.6}, "LDA against r²SCAN+rVV10": {"on_each_member's_sign": {"agree": 3, "disagree": 0}, "on_each_pair's_order": {"agree": 2, "disagree": 1}, "mean_difference": -0.000667, "mean_absolute_difference_as_percent_of_the_mean_size": 16.9, "mean_absolute_difference_in_changes_between_members_as_percent_of_their_mean_size": 62.2}, "one-shot HSE06 against r²SCAN+rVV10": {"on_each_member's_sign": {"agree": 3, "disagree": 0}, "on_each_pair's_order": {"agree": 2, "disagree": 0, "too_close_to_tell": 1}, "mean_difference": -0.035, "mean_absolute_difference_as_percent_of_the_mean_size": 18.2, "mean_absolute_difference_in_changes_between_members_as_percent_of_their_mean_size": 49.4}}}, {"quantity": "the solution energy in the top layer, against the dopants' and the host's own compounds, in eV for each atom of the first-named dopant", "methods_and_checks": ["Single points, in VASP unless another code is named, on r²SCAN+rVV10 structures that the learned potential PET-MAD searched, at 0 K with static nuclei. One-shot HSE06 is HSE06's energy and levels on r²SCAN+rVV10's orbitals, without self-consistency. Each member is in the lowest form that was found to keep its phase and its dopants' depth, and their sites in those needn't be alike. r²SCAN+rVV10's segregation energies, against 4 estimated from annealed surfaces (Y in ZrO2 and Al2O3, Ca in MgO and Mg in Al2O3): 143% off on average (our mark is 50%), and 3 are too large in size; 4 of 4 have the right sign. This missed our marks. Their trends across dopants, and the solution energies, are unchecked. A search with twice the effort, from another seed, found a lower form, by over 0.05 eV a cell, in 3 of 35 of the dopants' depths that keep their phase. The largest gain was 1.05 eV a cell, or 70% of their mean solution energy."], "members": [{"member": "1 Be for Zn", "r²SCAN+rVV10": 0.132, "r²SCAN": 0.116, "PBEsol": 0.221, "LDA": 0.322, "one-shot HSE06": 0.132}, {"member": "1 Ca for Zn", "r²SCAN+rVV10": 0.084, "r²SCAN": 0.084, "PBEsol": 0.087, "LDA": 0.11, "one-shot HSE06": 0.126}, {"member": "1 Mg for Zn", "r²SCAN+rVV10": 0.233, "r²SCAN": 0.206, "PBEsol": 0.222, "LDA": 0.258, "one-shot HSE06": 0.169}], "agreement": {"margin": 0.03, "all methods": {"on_each_member's_sign": {"agree": 3, "disagree": 0}, "on_each_pair's_order": {"agree": 1, "disagree": 1, "too_close_to_tell": 1}}, "r²SCAN against r²SCAN+rVV10": {"on_each_member's_sign": {"agree": 3, "disagree": 0}, "on_each_pair's_order": {"agree": 3, "disagree": 0}, "mean_difference": -0.0143, "mean_absolute_difference_as_percent_of_the_mean_size": 9.6, "mean_absolute_difference_in_changes_between_members_as_percent_of_their_mean_size": 18.1}, "PBEsol against r²SCAN+rVV10": {"on_each_member's_sign": {"agree": 3, "disagree": 0}, "on_each_pair's_order": {"agree": 2, "disagree": 0, "too_close_to_tell": 1}, "mean_difference": 0.027, "mean_absolute_difference_as_percent_of_the_mean_size": 22.9, "mean_absolute_difference_in_changes_between_members_as_percent_of_their_mean_size": 67.1}, "LDA against r²SCAN+rVV10": {"on_each_member's_sign": {"agree": 3, "disagree": 0}, "on_each_pair's_order": {"agree": 2, "disagree": 1}, "mean_difference": 0.0803, "mean_absolute_difference_as_percent_of_the_mean_size": 53.7, "mean_absolute_difference_in_changes_between_members_as_percent_of_their_mean_size": 110.7}, "one-shot HSE06 against r²SCAN+rVV10": {"on_each_member's_sign": {"agree": 3, "disagree": 0}, "on_each_pair's_order": {"agree": 2, "disagree": 0, "too_close_to_tell": 1}, "mean_difference": -0.00733, "mean_absolute_difference_as_percent_of_the_mean_size": 23.6, "mean_absolute_difference_in_changes_between_members_as_percent_of_their_mean_size": 71.1}}}, {"quantity": "the solution energy in the middle, against the dopants' and the host's own compounds and free NH3 and H2O at 0 K, in eV for each atom of the first-named dopant", "methods_and_checks": ["Single points, in VASP unless another code is named, on r²SCAN+rVV10 structures that the learned potential PET-MAD searched, at 0 K with static nuclei. One-shot HSE06 is HSE06's energy and levels on r²SCAN+rVV10's orbitals, without self-consistency. Each member is in the lowest form that was found to keep its phase and its dopants' depth, and their sites in those needn't be alike. r²SCAN+rVV10's segregation energies, against 4 estimated from annealed surfaces (Y in ZrO2 and Al2O3, Ca in MgO and Mg in Al2O3): 143% off on average (our mark is 50%), and 3 are too large in size; 4 of 4 have the right sign. This missed our marks. Their trends across dopants, and the solution energies, are unchecked. A search with twice the effort, from another seed, found a lower form, by over 0.05 eV a cell, in 3 of 35 of the dopants' depths that keep their phase. The largest gain was 1.05 eV a cell, or 70% of their mean solution energy."], "members": [{"member": "1 Ga for Zn and 1 N for O", "r²SCAN+rVV10": 1.561, "r²SCAN": 1.518, "PBEsol": 1.215, "LDA": 1.444, "one-shot HSE06": 1.33}, {"member": "1 In for Zn and 1 N for O", "r²SCAN+rVV10": 2.205, "r²SCAN": 2.174, "PBEsol": 1.807, "LDA": 1.996, "one-shot HSE06": 1.982}], "agreement": {"margin": 0.03, "all methods": {"on_each_member's_sign": {"agree": 2, "disagree": 0}, "on_each_pair's_order": {"agree": 1, "disagree": 0}}, "r²SCAN against r²SCAN+rVV10": {"on_each_member's_sign": {"agree": 2, "disagree": 0}, "on_each_pair's_order": {"agree": 1, "disagree": 0}, "mean_difference": -0.037, "mean_absolute_difference_as_percent_of_the_mean_size": 2.0, "mean_absolute_difference_in_changes_between_members_as_percent_of_their_mean_size": 1.9}, "PBEsol against r²SCAN+rVV10": {"on_each_member's_sign": {"agree": 2, "disagree": 0}, "on_each_pair's_order": {"agree": 1, "disagree": 0}, "mean_difference": -0.372, "mean_absolute_difference_as_percent_of_the_mean_size": 19.8, "mean_absolute_difference_in_changes_between_members_as_percent_of_their_mean_size": 8.1}, "LDA against r²SCAN+rVV10": {"on_each_member's_sign": {"agree": 2, "disagree": 0}, "on_each_pair's_order": {"agree": 1, "disagree": 0}, "mean_difference": -0.163, "mean_absolute_difference_as_percent_of_the_mean_size": 8.7, "mean_absolute_difference_in_changes_between_members_as_percent_of_their_mean_size": 14.3}, "one-shot HSE06 against r²SCAN+rVV10": {"on_each_member's_sign": {"agree": 2, "disagree": 0}, "on_each_pair's_order": {"agree": 1, "disagree": 0}, "mean_difference": -0.227, "mean_absolute_difference_as_percent_of_the_mean_size": 12.1, "mean_absolute_difference_in_changes_between_members_as_percent_of_their_mean_size": 1.2}}}, {"quantity": "the solution energy in the top layer, against the dopants' and the host's own compounds and free NH3 and H2O at 0 K, in eV for each atom of the first-named dopant", "methods_and_checks": ["Single points, in VASP unless another code is named, on r²SCAN+rVV10 structures that the learned potential PET-MAD searched, at 0 K with static nuclei. One-shot HSE06 is HSE06's energy and levels on r²SCAN+rVV10's orbitals, without self-consistency. Each member is in the lowest form that was found to keep its phase and its dopants' depth, and their sites in those needn't be alike. r²SCAN+rVV10's segregation energies, against 4 estimated from annealed surfaces (Y in ZrO2 and Al2O3, Ca in MgO and Mg in Al2O3): 143% off on average (our mark is 50%), and 3 are too large in size; 4 of 4 have the right sign. This missed our marks. Their trends across dopants, and the solution energies, are unchecked. A search with twice the effort, from another seed, found a lower form, by over 0.05 eV a cell, in 3 of 35 of the dopants' depths that keep their phase. The largest gain was 1.05 eV a cell, or 70% of their mean solution energy."], "members": [{"member": "1 Ga for Zn and 1 N for O", "r²SCAN+rVV10": 0.826, "r²SCAN": 0.773, "PBEsol": 0.526, "LDA": 0.697, "one-shot HSE06": 0.545}, {"member": "1 In for Zn and 1 N for O", "r²SCAN+rVV10": 1.684, "r²SCAN": 1.644, "PBEsol": 1.323, "LDA": 1.465, "one-shot HSE06": 1.415}], "agreement": {"margin": 0.03, "all methods": {"on_each_member's_sign": {"agree": 2, "disagree": 0}, "on_each_pair's_order": {"agree": 1, "disagree": 0}}, "r²SCAN against r²SCAN+rVV10": {"on_each_member's_sign": {"agree": 2, "disagree": 0}, "on_each_pair's_order": {"agree": 1, "disagree": 0}, "mean_difference": -0.0465, "mean_absolute_difference_as_percent_of_the_mean_size": 3.7, "mean_absolute_difference_in_changes_between_members_as_percent_of_their_mean_size": 1.5}, "PBEsol against r²SCAN+rVV10": {"on_each_member's_sign": {"agree": 2, "disagree": 0}, "on_each_pair's_order": {"agree": 1, "disagree": 0}, "mean_difference": -0.33, "mean_absolute_difference_as_percent_of_the_mean_size": 26.3, "mean_absolute_difference_in_changes_between_members_as_percent_of_their_mean_size": 7.1}, "LDA against r²SCAN+rVV10": {"on_each_member's_sign": {"agree": 2, "disagree": 0}, "on_each_pair's_order": {"agree": 1, "disagree": 0}, "mean_difference": -0.174, "mean_absolute_difference_as_percent_of_the_mean_size": 13.9, "mean_absolute_difference_in_changes_between_members_as_percent_of_their_mean_size": 10.5}, "one-shot HSE06 against r²SCAN+rVV10": {"on_each_member's_sign": {"agree": 2, "disagree": 0}, "on_each_pair's_order": {"agree": 1, "disagree": 0}, "mean_difference": -0.275, "mean_absolute_difference_as_percent_of_the_mean_size": 21.9, "mean_absolute_difference_in_changes_between_members_as_percent_of_their_mean_size": 1.4}}}]}